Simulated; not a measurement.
{"film": "amorphous TeO₂", "guest": "Cu", "method": "Plane-wave PAW DFT in our DFT code, at Γ, in fixed periodic cells with one added atom of the guest. Many starts were proposed by a learned potential, and r²SCAN found every structure here, with a cutoff of 330 eV, coarse grids and a held total spin. Energies are single points at those structures, with a free spin and the program's search for lower electronic states, in r²SCAN, r²SCAN+rVV10 and PBEsol at 570 eV, and in HSE06 and DD-PBE0 at 510 eV. (The cutoffs are smooth, and the program's warnings quote their upper ends, 10% higher.) Another method may prefer another site, spin or path than r²SCAN's. DD-PBE0 is PBE0 with 1/ε∞ of exact exchange, here 0.22. A full shell with a wide gap was tested for a magnetic state only in r²SCAN. There is no spin–orbit coupling, and no thermal or zero-point term. A cell's highest filled and lowest empty Kohn–Sham levels are given where they lie at the guest, shifted for its images, which can put them outside the gap.", "cells": "The film is modelled by 6 periodic cells, with no surface, which were chosen from 8 for a low energy and a wide gap. First the learned potential PET-MAD-S 1.6 quenched them from the melt at a median rate of about 50 K/ps, with springs to keep hot anions from pairing. r²SCAN, in an earlier build of our DFT code, then aged each by keeping whichever of over 100 local disturbances lowered it, and r²SCAN+rVV10 relaxed it to zero stress. This record uses 2 of them.", "check_against_measurements": "We found no measured energy of solution or charge level to check these against. Ten ions' bonds in silica, two silicate glasses and As₂Se₃ were a mean of 3.7% from those in X-ray absorption, and mostly too long, which missed our mark of 3%. The measured ions have compensating charges nearby, which these lack, and six are in a glass of another composition.", "known_errors": "Cells scatter by a median 0.14 eV, and in 10 trials another seed's first search moved the stablest energy by a mean of 0.15 eV (each about 6% of a typical one), and at worst by 0.65 eV. In cells four times as large, 9 energies at charge +1 moved by a mean of 0.02 eV (about 1%), 16 at +2 by 0.10 eV (2%), and 10 at higher charges by 0.25 eV (5%), and at worst by 0.53 eV. About a tenth of charged sites have a potential that is centred away from the guest, and can be further off. VASP's r²SCAN, at the same structures, differed from 21 energies of solution by a mean of 0.04 eV (1.5%). A search twice as hard found a site over 0.1 eV lower for 16 of 81 charges, and ended that much higher for 3. Real films have rarer and deeper sites, and other defects, than a few small cells do, and their density may differ.", "film_alone": {"atoms_in_a_cell": {"O": 68, "Te": 34}, "density_g_per_cm3": 5.61, "r²SCAN_permittivity_at_Γ_as_a_median_of_three_cells": {"static": 24.56, "optical": 4.49}, "gap_at_Γ_eV": {"r²SCAN": 3.12, "r²SCAN+rVV10": 3.09, "PBEsol": 2.74, "HSE06": 3.91, "DD-PBE0": 4.42}}, "definitions": "An energy of solution is that of moving one atom from its own crystal (fcc Cu, relaxed in each semilocal method on a dense mesh), or from the vacuum, to the lowest site found in a cell. Any electrons go to or from the middle of that method's gap. A real contact sets another Fermi level, and each eV higher adds the charge × 1 eV, so a negative energy needn't mean that the metal dissolves. A charge is the whole cell's, and needn't be the guest's oxidation state. Its images are corrected by Kumagai and Oba's scheme. Charges from −1 to +2 were tried. A learned potential relaxed over 100 starts in a cell, in its voids and its bonds, and at each charge r²SCAN relaxed the lowest few and some others. In cell 1 r²SCAN also started from low sites found there for Mo, Al and Ru. In cell 2 r²SCAN also started from low sites found there for W, Co and Ni. The guest replaces no atom, so a slow reaction with the film could end lower. A charge has values only if r²SCAN leaves no loose electron, hole or spin in the film in at least half of the cells, though the film's own bonds may take up or give a pair of electrons. A level under 0 or over the gap lies in a band. Two of the film's atoms count as bonded up to 0.33 Å over their covalent radii's sum, unless both are Si, Ge, B or P and they share two or more N, O or C neighbours. A bond is listed as broken or made only if their distance also changes by over 0.5 Å, and a metal's contacts with metals, Si or Ge aren't listed.", "stablest_charge_at_mid-gap": {"r²SCAN": "+1", "r²SCAN+rVV10": "+1", "PBEsol": "+1", "HSE06": "+2", "DD-PBE0": "+1"}, "its_mean_energy_of_solution_eV": {"from_its_crystal": {"r²SCAN": 0.41, "r²SCAN+rVV10": 0.33, "PBEsol": 0.4}, "from_the_free_atom": {"r²SCAN": -3.48, "r²SCAN+rVV10": -3.81, "PBEsol": -3.67, "HSE06": -2.87, "DD-PBE0": -2.87}}, "references'_moments_μB": {"the_free_atom": 1.0}, "mean_charge_levels_over_the_valence_edge_eV": {"r²SCAN": {"+2/+1": 1.39, "+1/−1": 1.77}, "r²SCAN+rVV10": {"+2/+1": 1.41, "+1/−1": 1.75}, "PBEsol": {"+2/+1": 1.04, "+1/−1": 1.6}, "HSE06": {"+2/+1": 1.99, "+1/−1": 2.33}, "DD-PBE0": {"+2/+1": 2.16, "+1/−1": 2.58}}, "methods_agree_on": {"the_stablest_charge": false, "the_sign_from_its_crystal": true, "the_sign_from_the_free_atom": true}, "by_charge": {"−1": {"mean_from_its_crystal_eV": {"r²SCAN": 0.83, "r²SCAN+rVV10": 0.73, "PBEsol": 0.86}, "mean_from_the_free_atom_eV": {"r²SCAN": -3.06, "r²SCAN+rVV10": -3.4, "PBEsol": -3.22, "HSE06": -2.08, "DD-PBE0": -2.12}, "r²SCAN_lowest_sites": {"cell 1": {"from_its_crystal_eV": 0.86, "charge_correction_in_that_eV": 0.04, "film's_bonds_changed": {"broken": {"Te–O": 24}, "made": {"Te–O": 29}}, "neighbours_Å": "O 1.94, O 1.95, O 2.10, O 2.17", "guest's_Bader_charge_e": 0.78, "cell's_moment_μB": 0, "highest_filled_level": {"over_the_film's_valence_edge_eV": 1.4, "share_on_the_guest": 0.7}, "atoms_within_3.6_Å_of_the_guest_xyz": "O -1.47 1.09 0.64; O 0.63 -1.44 -1.14; O 1.50 1.46 0.15; O 0.91 -0.44 1.92; Te -1.12 -2.09 -0.91; O -2.03 -1.27 1.88; O -1.62 -0.90 -2.55; Te 3.15 0.37 0.42; Te 1.28 2.13 2.24; Te -2.77 0.41 1.88; O -0.38 -3.38 0.48; Te -2.07 2.79 -0.78; Te -0.05 -0.97 3.43"}, "cell 2": {"from_its_crystal_eV": 0.81, "charge_correction_in_that_eV": 0.07, "film's_bonds_changed": {"broken": {"Te–O": 2}, "made": {"Te–O": 1}}, "neighbours_Å": "O 1.98, O 2.12, O 2.31, Te 2.46", "guest's_Bader_charge_e": 0.62, "cell's_moment_μB": 0, "highest_filled_level": {"over_the_film's_valence_edge_eV": 1.46, "share_on_the_guest": 0.53}, "atoms_within_3.6_Å_of_the_guest_xyz": "O 1.04 -1.49 0.80; O -1.65 -0.61 -1.19; O -1.92 0.99 0.81; Te 1.38 1.58 -1.28; O 0.63 -1.60 -2.00; Te -0.49 2.15 1.98; O 0.23 1.27 -2.84; Te -2.84 1.11 -0.85; O 2.67 0.15 -1.80; O 1.87 0.40 2.63; O -0.25 3.19 -0.61; Te 1.05 -3.06 -0.87; Te -1.16 -1.27 -2.94; Te 1.94 -1.48 2.45"}}}, "0": {"mean_from_its_crystal_eV": {"r²SCAN": 0.67, "r²SCAN+rVV10": 0.56, "PBEsol": 0.82}, "mean_from_the_free_atom_eV": {"r²SCAN": -3.23, "r²SCAN+rVV10": -3.58, "PBEsol": -3.25, "HSE06": -2.41, "DD-PBE0": -2.4}, "r²SCAN_lowest_sites": {"cell 1": {"from_its_crystal_eV": 0.91, "film's_bonds_changed": {"broken": {"Te–O": 24}, "made": {"Te–O": 26}}, "neighbours_Å": "O 1.93, O 1.93, O 1.96, O 2.04, O 2.16", "guest's_Bader_charge_e": 1.19, "cell's_moment_μB": 1.0, "guest's_Hirshfeld_moment_μB": 0.65, "lowest_empty_level": {"over_the_film's_valence_edge_eV": 2.12, "share_on_the_guest": 0.59}, "atoms_within_3.6_Å_of_the_guest_xyz": "O 1.52 1.10 -0.46; O 0.56 -1.43 -1.17; O -1.09 1.55 0.51; O -1.52 -0.95 0.97; O 1.26 -0.52 1.67; Te -1.10 -2.26 -1.44; Te -2.44 0.60 1.46; Te 3.20 0.31 -0.10; Te 1.48 2.08 2.01; O -1.44 -0.78 -2.84; Te 0.27 -0.99 3.19; O -0.96 0.61 3.17"}, "cell 2": {"from_its_crystal_eV": 0.44, "film's_bonds_changed": {"broken": {"Te–O": 5}, "made": {"Te–O": 5}}, "neighbours_Å": "O 1.88, O 1.89, O 2.19, O 2.22, Te 2.58, Te 3.18", "guest's_Bader_charge_e": 0.93, "cell's_moment_μB": 1.0, "guest's_Hirshfeld_moment_μB": 0.47, "highest_filled_level": {"over_the_film's_valence_edge_eV": 1.04, "share_on_the_guest": 0.23}, "lowest_empty_level": {"over_the_film's_valence_edge_eV": 2.09, "share_on_the_guest": 0.44}, "atoms_within_3.6_Å_of_the_guest_xyz": "O -0.61 1.77 0.11; O 1.44 -1.22 0.11; O 0.08 -0.24 2.17; O -1.98 -0.85 0.54; Te -0.94 -0.28 -2.39; Te 1.74 -1.66 1.96; Te -2.42 2.03 -0.18; Te 2.42 1.92 0.77; O -2.33 1.02 -1.98; Te -1.37 -1.37 2.71; O -2.06 -1.80 -2.05; O 2.31 2.36 -1.08; O 0.22 -2.78 2.14; O 2.28 0.20 -2.70; O 0.94 -2.17 -2.69"}}}, "+1": {"mean_from_its_crystal_eV": {"r²SCAN": 0.41, "r²SCAN+rVV10": 0.33, "PBEsol": 0.4}, "mean_from_the_free_atom_eV": {"r²SCAN": -3.48, "r²SCAN+rVV10": -3.81, "PBEsol": -3.67, "HSE06": -2.84, "DD-PBE0": -2.87}, "r²SCAN_lowest_sites": {"cell 1": {"from_its_crystal_eV": 0.43, "charge_correction_in_that_eV": 0.05, "film's_bonds_changed": {"made": {"Te–O": 1}}, "neighbours_Å": "O 1.86, O 1.88, O 2.20, Te 2.96", "guest's_Bader_charge_e": 0.75, "cell's_moment_μB": 0, "highest_filled_level": {"over_the_film's_valence_edge_eV": 1.15, "share_on_the_guest": 0.66}, "atoms_within_3.6_Å_of_the_guest_xyz": "O -0.28 1.75 -0.56; O 0.60 -1.77 0.18; O -1.27 0.41 1.75; O 2.33 1.22 0.37; O -2.15 -1.40 -0.96; Te 2.38 -1.34 -0.62; O 1.21 -0.29 2.66; Te -0.89 -1.13 -2.59; Te -2.41 1.79 1.09; Te 1.08 3.00 -0.32; Te -0.68 -2.82 1.51; O -1.70 0.68 -2.79; Te 2.76 0.77 2.14; O 3.24 -1.14 1.06"}, "cell 2": {"from_its_crystal_eV": 0.39, "charge_correction_in_that_eV": 0.05, "film's_bonds_changed": {"made": {"Te–O": 1}}, "neighbours_Å": "O 1.90, O 1.93, O 2.36, O 2.36", "guest's_Bader_charge_e": 0.75, "cell's_moment_μB": 0, "highest_filled_level": {"over_the_film's_valence_edge_eV": 0.88, "share_on_the_guest": 0.76}, "atoms_within_3.6_Å_of_the_guest_xyz": "O -0.88 0.56 -1.60; O 1.24 0.05 1.47; O 0.69 -1.87 -1.26; O -0.53 -1.69 1.56; Te 2.77 0.92 0.48; Te -0.26 2.33 -1.90; Te 1.19 -1.82 2.39; Te -1.48 -1.66 -2.41; O 3.22 -0.60 -0.47; O -1.93 2.26 1.48; O 1.41 1.33 -2.86; Te 2.28 -1.60 -2.22"}}}, "+2": {"mean_from_its_crystal_eV": {"r²SCAN": 0.58, "r²SCAN+rVV10": 0.46, "PBEsol": 0.73}, "mean_from_the_free_atom_eV": {"r²SCAN": -3.32, "r²SCAN+rVV10": -3.67, "PBEsol": -3.35, "HSE06": -2.87, "DD-PBE0": -2.82}, "r²SCAN_lowest_sites": {"cell 1": {"from_its_crystal_eV": 0.49, "charge_correction_in_that_eV": 0.06, "film's_bonds_changed": {"broken": {"Te–O": 24}, "made": {"Te–O": 25}}, "neighbours_Å": "O 1.92, O 1.96, O 2.02, O 2.03, O 2.08", "guest's_Bader_charge_e": 1.2, "cell's_moment_μB": 1.0, "guest's_Hirshfeld_moment_μB": 0.66, "highest_filled_level": {"over_the_film's_valence_edge_eV": 0.52, "share_on_the_guest": 0.59}, "lowest_empty_level": {"over_the_film's_valence_edge_eV": 1.95, "share_on_the_guest": 0.61}, "atoms_within_3.6_Å_of_the_guest_xyz": "O 1.45 1.12 -0.59; O -1.15 1.56 0.32; O 0.52 -1.61 -1.11; O -1.54 -0.90 0.97; O 1.24 -0.43 1.61; Te -1.27 -2.07 -1.57; Te -2.48 0.67 1.37; Te 3.14 0.42 -0.19; O -1.26 -0.57 -2.87; Te 0.29 -0.83 3.17; O -0.91 0.78 3.09; Te 1.49 2.22 2.01"}, "cell 2": {"from_its_crystal_eV": 0.68, "charge_correction_in_that_eV": 0.16, "film's_bonds_changed": {"broken": {"Te–O": 4}}, "neighbours_Å": "O 1.92, O 1.92, O 1.93, O 2.02, O 2.28", "guest's_Bader_charge_e": 1.18, "cell's_moment_μB": 1.0, "guest's_Hirshfeld_moment_μB": 0.64, "highest_filled_level": {"over_the_film's_valence_edge_eV": 0.02, "share_on_the_guest": 0.33}, "lowest_empty_level": {"over_the_film's_valence_edge_eV": 1.91, "share_on_the_guest": 0.59}, "atoms_within_3.6_Å_of_the_guest_xyz": "O -1.84 0.32 0.44; O 1.85 -0.52 -0.05; O -0.65 -0.84 -1.60; O 0.42 0.47 1.91; O 0.10 2.25 -0.35; Te -1.02 -0.52 2.68; O 0.56 -2.08 1.98; Te 2.14 -1.07 1.77; Te -0.44 0.45 -2.98; Te -1.71 2.68 -0.49; Te -3.14 -0.80 -0.43; O -1.80 1.67 -2.25; Te 2.25 2.53 0.41; Te 1.82 -2.55 -1.59"}}}}, "run_times": ["the guest's starting places, by geometry alone, 2 runs: 7 to 8 s each on 4 vCPUs (AMD EPYC).", "relaxations with a learned potential, and not DFT, 16 runs (103 atoms): 7 to 22 s each on one shared H100.", "relaxations at each charge, in r²SCAN at the searches' cutoff, in our DFT code, 2 runs (103 atoms): 87 to 100 s each on one H200.", "relaxations at each charge, in r²SCAN at the searches' cutoff, in our DFT code, 9 runs (103 atoms): 335 to 1,057 s each on 4 vCPUs (AMD EPYC, AMD EPYC 9755).", "relaxations of the film with the guest taken out, in r²SCAN at the searches' cutoff, in our DFT code, 6 runs (102 atoms): 390 to 1,029 s each on 4 vCPUs (AMD EPYC 9755).", "single points in r²SCAN, with the search for lower states, in our DFT code, 6 runs (102 atoms): 52 to 197 s each on 8 vCPUs (AMD EPYC 9755).", "single points in r²SCAN, then r²SCAN+rVV10, then PBEsol, with the search for lower states, in our DFT code, 10 runs (102 to 103 atoms): 82 to 367 s each on 8 vCPUs (AMD EPYC, AMD EPYC 9755).", "single points in HSE06, then DD-PBE0, with the search for lower states, in our DFT code, 6 runs (102 to 103 atoms): 13 to 28 s each on one H200.", "single points in HSE06, then DD-PBE0, with the search for lower states, in our DFT code, 4 runs (103 atoms): 24 to 32 s each on one H100.", "the free atom in r²SCAN, in our DFT code (1 atoms): 21 s on 8 vCPUs (AMD EPYC).", "the free atom in r²SCAN+rVV10, in our DFT code (1 atoms): 31 s on 8 vCPUs (AMD EPYC).", "the free atom in PBEsol, in our DFT code (1 atoms): 10 s on 8 vCPUs (AMD EPYC).", "the free atom in HSE06, in our DFT code (1 atoms): 35 s on 8 vCPUs (AMD EPYC).", "the free atom in DD-PBE0, in our DFT code (1 atoms): 27 s on 8 vCPUs (AMD EPYC).", "the guest's own crystal, relaxed in r²SCAN, in our DFT code (1 atoms): 8 s on 8 vCPUs (AMD EPYC).", "the guest's own crystal, relaxed in r²SCAN+rVV10, in our DFT code (1 atoms): 10 s on 8 vCPUs (AMD EPYC).", "the guest's own crystal, relaxed in PBEsol, in our DFT code (1 atoms): 7 s on 8 vCPUs (AMD EPYC)."]}